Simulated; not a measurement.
{"formula": "CsPdI2Br6", "space_group": "C2", "property": "refractive index and optical absorption", "method": {"name": "r²SCAN+rVV10 by independent particles, moved to HSE06's gap, without excitons, local fields, phonons or spin–orbit coupling", "program": "dft", "known_error": "We have no test on magnets, and in our tests on 54 other crystals with direct gaps over 1.2 eV, it missed the refractive index measured below the gap by 3% on average."}, "notes": ["Spin–orbit coupling, which is left out, may change the gap and this spectrum.", "The onsets share the error of HSE06's gap. In our one test on a magnet of a 4d or 5d metal HSE06's gap was about 2 eV wider than the measured one, and in 44 magnetic insulators of 3d metals it missed by 0.7 eV on average.", "The remaining notes are on the crystal's structure and ground state.", "Without a U, the gap in r²SCAN+rVV10 of a compound with moments on an open d shell can be several times too narrow.", "r²SCAN+rVV10 can choose the wrong magnetic order, or give one to a crystal that really has none."], "caution": "Some of these results are doubtful; see the notes after them.", "values": {"refractive_index_at_long_wavelengths": 2.32, "electronic_permittivity": 5.37, "refractive_index_at_589_nm": 2.53, "refractive_index_at_589_nm_by_polarisation": {"at 21° from a": 2.25, "at 19° from c": 2.29, "along b": 2.99}, "birefringence_at_long_wavelengths": 0.506, "birefringence_at_589_nm": 0.732, "abbe_number": null, "onset_of_direct_absorption_at_1_per_μm_eV": 1.34, "onset_above_band_gap_eV": 0.06, "onset_of_direct_absorption_at_10_per_μm_eV": 1.76, "direct_absorption_at_589_nm_per_μm": 19, "efficiency_of_an_ideal_solar_cell_0.5_μm_thick_by_direct_absorption_percent": 30.8}, "structure": {"cell": {"a": 11.67, "b": 11.123, "c": 8.231, "beta": 129.95}, "sites": [["Cs", "2a", 0, 0, 0], ["Pd", "2b", 0, 0.5286, 0.5], ["I", "4c", 0.2329, 0.8706, 0.6708], ["Br", "4c", 0.1425, 0.3684, 0.7621], ["Br", "4c", 0.1544, 0.6799, 0.7981], ["Br", "4c", 0.1986, 0.5666, 0.4312]], "relaxed_in": "r²SCAN+rVV10", "starting_structure": "a calculated one from the Alexandria database"}, "ground_state": {"method": "r²SCAN+rVV10", "program": "dft", "energy_above_hull_meV_per_atom": 104, "magnetic_order": "antiferromagnetic"}, "notes_on_the_results": {"notes": ["Every transition is moved up by 0.74 eV, which makes the least direct gap 1.33 eV, as in HSE06. The band gap in HSE06 is 1.28 eV, and without phonons nothing is absorbed between the two.", "The transition across r²SCAN+rVV10's least direct gap is forbidden or nearly so: its Kane energy 2|p|²/m is under 0.01 eV. The first transition at that point whose mean Kane energy is 1 eV or more lies 2.70 eV higher.", "The polarisations' onsets lie close together: their spread, from where one reaches 1 per μm to where all do, is 0.02 eV.", "Up to 8 eV, the mean ε₂, smoothed by 0.1 eV, has peaks of 1.4 at 1.5 eV, 3.9 at 2.1 eV and 7.1 at 4.4 eV.", "Light of 589 nm lies above the direct gap, so the index there is the real part of a complex one, which we haven't tested and which can change fast with the wavelength. The mean index doesn't rise from 656 nm to 486, where it is 2.45 and 2.21, so it has no Abbe number.", "Sunlight (AM1.5G) offers 36.3 mA/cm² above the band gap of 1.28 eV, of which a film 500 nm thick on a mirror, with no reflection at its front, absorbs 34.0. With only the radiative loss of a perfect absorber with that gap, a film's efficiency would be 30.8%. That is as uncertain as the absorption near the edge.", "The shift exceeds the gap that it corrects, so the strength of the absorption near the edge is uncertain. Where that absorption is strong, the index is uncertain too, even at long wavelengths. In a magnet one shift for all transitions is crude, and those within an ion's own shell, which colour many such crystals, are missing. If p, d or f levels of I form a band edge, spin–orbit coupling mixes them, which can brighten a weak or forbidden transition, though not one that parity forbids.", "The remaining notes are on the crystal's structure and ground state.", "The crystal's relaxation began in space group P1 with 10 atoms in the primitive cell, and ended within 0.03 Å of the higher symmetry of space group C2.", "Started from a learned potential's guess instead, DFT relaxes the crystal into another form, with space group P1 and 37.25 Å³ per atom, which is 7 meV per atom lower, and which the energy above the hull doesn't count.", "The spins lie 8.0 Å or more apart and hardly couple, so they would be paramagnetic at all but the lowest temperatures."]}, "run_times": {"this_property": ["HSE06 single point with band energies (20 atoms, 12 k-points, bands at 10 k-points, spin-polarised): 2.5 min on 32 vCPUs (Intel Xeon).", "r²SCAN+rVV10 single point with independent-particle optics (20 atoms, 75 k-points, 249 bands, k·p interpolation between the k-points, spin-polarised): 8.1 min on 16 vCPUs (Intel Xeon).", "r²SCAN+rVV10 single point with independent-particle optics (20 atoms, 75 k-points, 1 k-point for the optics, 46 empty bands, spin-polarised): 2.6 min on 16 vCPUs (AMD EPYC).", "Together these used 4.2 vCPU-hours."]}}